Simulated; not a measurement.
{"formula": "NaSrVO4", "space_group": "P2_1/c", "property": "spin–orbit splittings at the band edges", "method": {"name": "r²SCAN with spin–orbit coupling", "program": "dft", "known_error": "In our tests on 11 semiconductors with no atom heavier than tellurium, r²SCAN's split-off energies were typically 5% under the measured ones (in Carrier and Wei, arXiv:cond-mat/0403409), while its gaps are usually too narrow, and its spin splittings have had only one test against measurement (Sakano et al., arXiv:1205.3005)."}, "notes": ["The bands, and so the gap, were made self-consistent with spin–orbit coupling, with no atom moved.", "The crystal has an inversion, which with time reversal keeps every level twofold, so no band's spins are split.", "Coordinates of k are in the reciprocal axes of the conventional cell.", "The remaining notes are on the crystal's structure and ground state.", "In a chromate or an alkali metal's vanadate, the gap in r²SCAN can be too wide, as four were by 15 to 23% in our tests."], "values": {"r²SCAN_gap_without_the_coupling_eV": 4.2, "r²SCAN_gap_with_the_coupling_eV": 4.2, "valence_top_at": "zone-boundary point k = (0.5, 0, 0)", "conduction_bottom_at": "near k = (0, 0.33, 0)", "valence_spin_splitting_meV": 0, "valence_spin_splitting_coefficient_α_eV_Å": 0, "conduction_spin_splitting_meV": 0, "conduction_spin_splitting_coefficient_α_eV_Å": 0}, "structure": {"cell": {"a": 5.709, "b": 7.198, "c": 10.891, "beta": 116.76}, "sites": [["Na", "4e", 0.2073, 0.1715, 0.4255], ["Sr", "4e", 0.4844, 0.0053, 0.2023], ["V", "4e", 0.1503, 0.7288, 0.4204], ["O", "4e", 0.1739, 0.2429, 0.6965], ["O", "4e", 0.2171, 0.6896, 0.0807], ["O", "4e", 0.2232, 0.0008, 0.936], ["O", "4e", 0.3606, 0.6636, 0.8699]], "relaxed_in": "r²SCAN", "starting_structure": "a calculated one from the Open Quantum Materials Database"}, "ground_state": {"method": "r²SCAN", "program": "dft", "energy_above_hull_meV_per_atom": 0, "magnetic_order": "none"}, "notes_on_the_results": {"notes": ["Without the coupling, neither edge is a threefold level that lies clear of the other bands, so no split-off energy is given."]}, "run_times": {"this_property": ["r²SCAN+SOC single point with band energies (28 atoms, 24 k-points, with a search for the band edges over many further k-points): 34 s on 16 vCPUs (Intel Xeon)."]}}